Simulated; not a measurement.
{"subject": "Diffusion of one Cr adatom on Nb(100)", "series": ["Adatoms on Nb(100), in which the adatom changes", "Cr adatoms on metals' bcc (100) faces, in which the substrate's metal changes"], "substrate": "The cell has Nb₉₆ and one adatom, in 13.17 × 13.17 Å at 90°, and is 23.7 Å high. It was cut from the bcc crystal (a = 3.294 Å in r²SCAN+rVV10), and its lowest 32 atoms are held. The clean slab was relaxed in each semilocal method, also from one random shake, which found nothing lower by over 0.02 eV. No other reconstruction was tried, whatever the real face does.", "method": {"r²SCAN+rVV10": "Plane-wave PAW in the DFT code, with a cutoff of 510 eV (the middle of a smooth one), 3 × 3 k-points centred on Γ, Gaussian smearing of 0.15 eV extrapolated to zero, and a dipole correction. Spin is collinear, with a free moment. Each site and saddle is converged to 0.03 eV/Å on DFT's own forces, and each saddle's DFT curvature along its path is negative or nearly zero, unless a doubt says otherwise. Forces had an SCF tolerance of 1e-6 eV an atom, which is looser than the default. Each energy had the default, and the program's search for lower electronic states.", "PBEsol": "Converged in the same way at its own lattice constant (-0.7%), with a cutoff of 420 eV. r²SCAN+rVV10's points didn't give its barriers, so it had a search of its own, from those paths.", "RPBE": "Converged in the same way at its own lattice constant (+1.1%), with a cutoff of 420 eV. r²SCAN+rVV10's points didn't give its barriers, so it had a search of its own, from those paths.", "search": "The learned potential PET-OMat-S v1.0.0, corrected to this case's 156 r²SCAN+rVV10 points, proposed the structures. From 5 unlike places it found 2 sites and traced 3 paths between sites, and 6 exchanges with one surface atom, of which DFT followed the lowest if it came within about 0.6 eV of the hops. Every energy here is DFT's, but which sites a saddle joins, and the stability of each point in other directions, rest on that corrected potential. An exchange that DFT didn't follow can still end far below the adatom's lowest site.", "left_out": "The energies have no zero-point or thermal part, and no spin–orbit coupling. The cell is neutral, and the surface has no defects but those named."}, "known_errors": ["Against 87 measured barriers on flat faces, mostly of metals, r²SCAN+rVV10's median error is 26% (0.08 eV), more often too high than too low, which misses our mark of 20%. Between cases that share an adatom or a substrate and differ by over 0.1 eV, it has the right order in 169 of 186 pairs, with a mean error of 47% of the mean difference. The measurements have errors too, and those of different laboratories sometimes differ severalfold. On the 67 that all three have, the median errors are 25% in r²SCAN+rVV10, 26% in PBEsol and 19% in RPBE.", "Against 26 measured adsorption energies of metal atoms, nearly all on metals, r²SCAN+rVV10's median error is 26% (0.53 eV; always guessing the measured median gives 15%), and it binds too strongly in 21. That misses our mark of 10%.", "A harder search from other starts, begun on another potential, was made for 24 random cases of this sort. It changed none of 31 barriers by over 0.03 eV, and 2 more had a value in only one of the searches. Rearranged structures are only met by chance, and it met one over 0.1 eV below the usual search's lowest in 1 of those cases. In one its lowest site was 1.6 eV (20%) higher.", "In 15 random cases on flat metals, two more layers with a finer k-mesh and more vacuum changed barriers by a mean of 0.01 eV (2% of their mean size) and at most 0.03 eV, and adsorption energies by a mean of 0.04 eV (1% or less of their mean size) and at most 0.14 eV. In 1 case the larger cell gave no barrier. In one more the two cells' lowest sites were unlike structures, 2.8 eV apart.", "In 11 random cases on flat metals, a wider cell changed barriers by a mean of 0.01 eV (3% of their mean size) and at most 0.07 eV, and adsorption energies by a mean of 0.04 eV (1% of their mean size) and at most 0.11 eV. In one more the two cells' lowest sites were unlike structures, 1.1 eV apart."], "meanings": "An adsorption energy is from the clean slab and the free atom, and is negative where the atom binds. A barrier for hopping is the highest saddle on the lowest route that was found from the adatom's lowest site to a copy of it, less that site's energy. A structure counts as rearranged, and not as a site, if an atom of the slab has left its place, or if the adatom lies over 2 Å below where it would touch the slab from above (by covalent radii). In an exchange the adatom takes a surface atom's place, and that atom becomes the adatom. Its barrier also counts from the lowest site.", "doubts": ["Some of these results are doubtful; see the notes after them."], "energies_eV": {"barrier for hopping, in the easiest direction": {"PBEsol": 1.105, "RPBE": 1.063}, "barrier for exchange with a surface atom": {"PBEsol": 1.699, "RPBE": 1.652}, "adsorption energy": {"r²SCAN+rVV10": -3.024, "PBEsol": -4.303, "RPBE": -3.14}}, "not_found": ["r²SCAN+rVV10 has no barrier for hopping in the easiest direction, as it didn't converge on a saddle at the top of the path."], "agreement_between_methods": ["The barrier for hopping spans 0.042 eV among these 2 methods, or 4% of their mean size.", "The adsorption energy spans 1.279 eV among these 3 methods, or 37% of their mean size.", "Of the easiest hop and exchange, the easiest hop is lower in PBEsol and RPBE.", "They agree on the sign of each energy that more than one of them gives."], "rates_per_second": {"about": "At 25, 100, 250 and 400 °C, for crossing one copy of that saddle from the site that its barrier counts from, by transition-state theory with no tunnelling or recrossing. The prefactors haven't been checked against measurements, and an error of 0.1 eV in a barrier changes a rate 49-fold at 25 °C and 5.6-fold at 400 °C.", "hopping, in the easiest direction": {"prefactor": "6.2e12, 7.8e12, 1.1e13, 1.4e13 (assumed to be kT/h, so these rates may be tenfold off or more)", "PBEsol": "1.3e-6, 9.3e-3, 2.5e2, 7.5e4", "RPBE": "6.7e-6, 3.4e-2, 6.3e2, 1.5e5", "fastest_over_slowest": "5.1, 3.7, 2.5, 2.1"}, "exchange with a surface atom": {"prefactor": "6.2e12, 7.8e12, 1.1e13, 1.4e13 (assumed to be kT/h, so these rates may be tenfold off or more)", "PBEsol": "1.2e-16, 8.8e-11, 4.7e-4, 2.7e0", "RPBE": "7.4e-16, 3.8e-10, 1.3e-3, 6.0e0", "fastest_over_slowest": "6.2, 4.3, 2.8, 2.2"}}, "sites_and_saddles_in_r²SCAN+rVV10": {"lowest site": {"place": "a fourfold hollow", "nearest_neighbours_A": "4 Nb at 2.67, 1 Nb at 3.10", "height_over_the_clean_slab's_outermost_atom_A": 1.6, "most_displaced_atom_of_the_slab": "Nb, by 0.16 Å", "adatom's_Bader_charge_e": -0.3, "adatom's_Hirshfeld_moment_muB": 3.33, "cell's_moment_muB": 2.21, "change_in_the_work_function_eV": 0.08, "atoms_around_the_adatom_A": "Cr 0.00 0.00 0.00; Nb 1.57 -1.57 -1.49; Nb 1.57 1.57 -1.49; Nb -1.57 -1.57 -1.49; Nb -1.57 1.57 -1.49; Nb 0.00 0.00 -3.10"}}, "in_the_other_searches": {"PBEsol": {"lowest site": {"place": "a fourfold hollow", "nearest_neighbours_A": "4 Nb at 2.43", "size_of_the_adatom's_moment_muB": 0.0}, "saddle of the easiest hop": {"place": "0.7 Å from a fourfold hollow", "nearest_neighbours_A": "1 Nb at 2.31, 1 Nb at 2.32, 1 Nb at 2.60, 2 Nb at 2.72", "size_of_the_adatom's_moment_muB": 0.36}}, "RPBE": {"lowest site": {"place": "a fourfold hollow", "nearest_neighbours_A": "2 Nb at 2.47, 2 Nb at 2.48", "size_of_the_adatom's_moment_muB": 0.0}, "saddle of the easiest hop": {"place": "0.7 Å from a fourfold hollow", "nearest_neighbours_A": "2 Nb at 2.41, 1 Nb at 2.71, 2 Nb at 2.84", "size_of_the_adatom's_moment_muB": 1.96}}}, "clean_surface": {"work_function_eV": {"r²SCAN+rVV10": 3.64, "PBEsol": 3.66, "RPBE": 3.39}, "top_layer's_d_band_centre_from_the_Fermi_level_eV": {"r²SCAN+rVV10": {"Nb": 0.66}}}, "free_atom": {"moment_muB": {"r²SCAN+rVV10": 6.0, "PBEsol": 6.0, "RPBE": 6.0}}, "notes_on_the_results": {"doubts": ["The search in RPBE ended with a site or path that DFT hadn't converged and that might change a barrier.", "In RPBE the routes are those of an earlier round of the search. The last round's corrected potential lost one of them, or put its site or top at a point that DFT hadn't converged, within 0.1 eV.", "The methods give the adatom unlike spins at its lowest site, with 3.3 μB in r²SCAN+rVV10, 0.0 μB in PBEsol and 0.0 μB in RPBE."]}, "run_times": ["r²SCAN+rVV10 relaxation of a bulk metal in the DFT code (1 atoms): 10 s on 8 vCPUs (AMD EPYC).", "r²SCAN+rVV10 relaxation of a clean slab (96 atoms): 1,505 s on 16 vCPUs (AMD EPYC).", "search for sites and paths on the learned potential PET-OMat-S v1.0.0 (97 atoms): 91 s on 8 vCPUs (Intel Xeon).", "r²SCAN+rVV10 single points that steer the search in the DFT code, 7 runs (97 atoms): 23 to 38 s each on one H100.", "search for sites and paths on the learned potential PET-OMat-S v1.0.0, corrected to the DFT points so far, 19 runs (97 atoms): 133 to 4,153 s each on 8 vCPUs (AMD EPYC, Intel Xeon).", "r²SCAN+rVV10 points that settle a minimum, and its search for lower states, in the DFT code, 10 runs (97 atoms): 167 to 375 s each on one H100.", "r²SCAN+rVV10 points that settle a saddle, and its search for lower states, in the DFT code, 6 runs (97 atoms): 63 to 222 s each on one H100.", "search for sites and paths on the learned potential PET-OMat-S v1.0.0, corrected to the DFT points so far (97 atoms): 899 s on 16 vCPUs (AMD EPYC).", "r²SCAN+rVV10 single point of a clean slab, with the search for lower states, in the DFT code (96 atoms): 71 s on one H100.", "r²SCAN+rVV10 states of a free atom in the DFT code (1 atoms): 31 s on 8 vCPUs (AMD EPYC).", "PBEsol relaxation of a bulk metal in the DFT code (1 atoms): 8 s on 8 vCPUs (AMD EPYC).", "PBEsol relaxation of a clean slab, 2 runs (96 atoms): 76 to 498 s each on 16 vCPUs (Intel Xeon).", "PBEsol single point of a clean slab, with the search for lower states, in the DFT code (96 atoms): 527 s on 16 vCPUs (Intel Xeon).", "PBEsol states of a free atom in the DFT code (1 atoms): 10 s on 8 vCPUs (AMD EPYC).", "PBEsol points that settle a minimum, and its search for lower states, in the DFT code, 3 runs (97 atoms): 55 to 75 s each on one H100.", "search for sites and paths on the learned potential PET-OMAD-S v1.0.0, corrected to the DFT points so far, 4 runs (97 atoms): 178 to 284 s each on 8 vCPUs (AMD EPYC, Intel Xeon).", "PBEsol single points that steer the search in the DFT code, 3 runs (97 atoms): 22 to 55 s each on one H100.", "PBEsol points that settle a saddle, and its search for lower states, in the DFT code, 2 runs (97 atoms): 87 to 89 s each on one H100.", "RPBE relaxation of a bulk metal in the DFT code (1 atoms): 8 s on 8 vCPUs (AMD EPYC).", "RPBE relaxation of a clean slab, 2 runs (96 atoms): 34 to 669 s each on 16 vCPUs (AMD EPYC).", "RPBE single point of a clean slab, with the search for lower states, in the DFT code (96 atoms): 440 s on 16 vCPUs (AMD EPYC).", "RPBE states of a free atom in the DFT code (1 atoms): 10 s on 8 vCPUs (AMD EPYC).", "RPBE points that settle a minimum, and its search for lower states, in the DFT code, 5 runs (97 atoms): 47 to 193 s each on one H100.", "search for sites and paths on the learned potential PET-MAD-S v1.6.0, corrected to the DFT points so far (97 atoms): 538 s on 8 vCPUs (Intel Xeon).", "RPBE single points that steer the search in the DFT code, 8 runs (97 atoms): 13 to 29 s each on one H100.", "RPBE points that settle a saddle, and its search for lower states, in the DFT code, 12 runs (97 atoms): 57 to 135 s each on one H100."]}